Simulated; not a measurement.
{"formula": "VMnP2", "space_group": "Pmc2_1", "property": "relaxed structure and formation energy", "method": {"name": "r²SCAN", "program": "dft", "known_error": "On magnetic metals in our tests, it missed measured formation enthalpies by 0.08 eV per atom and volumes by 2% on average. Its competing phases and elements may have used any of our builds. Put on one zero, their energies agreed within 0.13 meV per atom in nine of ten, but about one magnetic run in fifty ended in another state."}, "notes": ["A learned potential took the relaxation's first steps, and DFT finished it. No distortion of lower symmetry was looked for, except any that an order of spins or orbitals brings, so the crystal may be unstable against one.", "The hull is built from a list of measured and predicted phases of these elements, in the same method. Most of those were relaxed by a learned potential and then loosely by DFT, which in a few left the potential's cell as it was.", "In our tests the cohesive energies of 22 transition metals missed by 0.4 eV per atom on average, and a compound carries its elements' errors in proportion.", "The states at the Fermi level are averaged over about 0.1 eV.", "A label such as P1 counts that element's sites, in the structure's order.", "The formation energy is relative to bcc V, antiferromagnetic δ-Mn (lower in r²SCAN than its usual form) and black P (measured enthalpies usually start from red P or else from white P, which lies higher).", "Our list of phases has no other structure of this formula, so none was compared.", "The relaxed crystal is itself among the listed phases, one from the Materials Project.", "r²SCAN can give a metal moments that are too large, or that the real one lacks, and can choose the wrong order."], "caution": "Some of these results are doubtful; see the notes after them.", "structure": {"cell": {"a": 3.326, "b": 5.979, "c": 5.575}, "sites": [["V", "2a", 0, 0.0351, 0], ["Mn", "2b", 0.5, 0.4621, 0.0074], ["P", "2a", 0, 0.3332, 0.2884], ["P", "2b", 0.5, 0.1744, 0.7208]], "relaxed_in": "r²SCAN", "before_relaxation": {"source": "a calculated one from the Materials Project", "space_group": "Pmc2_1", "cell": {"a": 3.069, "b": 6.026, "c": 5.288}, "sites": [["V", "2a", 0, 0.0485, 0], ["Mn", "2b", 0.5, 0.4392, 0.0128], ["P", "2a", 0, 0.3284, 0.3162], ["P", "2b", 0.5, 0.1998, 0.6877]]}}, "values": {"formation_energy_eV_per_atom": -0.718, "energy_above_hull_meV_per_atom": 20, "cohesive_energy_eV_per_atom": 4.39, "band_gap_eV": 0.0, "states_at_fermi_level_per_eV_per_atom": 0.49, "unenhanced_sommerfeld_coefficient_mJ_per_K2_per_mol_of_atoms": 1.16, "density_g_per_cm3": 5.03, "volume_Å3_per_atom": 13.86, "magnetic_order": "antiferromagnetic", "kind_of_order_is_decided_in_this_method": false, "net_moment_μB_per_formula_unit": 0.0, "dimensions_of_bonding": 3, "is_polar": true, "nearest_neighbours_Å": {"Mn–P": 2.35, "V–P": 2.4}, "neighbours": {"V": "6 P at 2.40 to 2.50 Å, 4 V (2 at 2.82 and 2 at 3.33 Å) and 2 Mn at 3.05 Å [VP₆ octahedron, angles 78 to 100°]", "Mn": "6 P at 2.35 to 2.48 Å, 2 Mn at 2.82 Å and 2 V at 3.05 Å [MnP₆ octahedron, angles 78 to 102°]", "P1": "4 Mn (2 at 2.40 and 2 at 2.41 Å) and 2 V at 2.40 and 2.50 Å", "P2": "2 Mn at 2.35 and 2.48 Å and 4 V (2 at 2.42 and 2 at 2.43 Å)"}, "lowest_mixture_of_other_formulas": [{"formula": "MnP", "space_group": "Pnma", "share_of_atoms": 0.5, "formation_energy_eV_per_atom": -0.558, "structure_is_from": "the Materials Project"}, {"formula": "VP", "space_group": "P6_3/mmc", "share_of_atoms": 0.5, "formation_energy_eV_per_atom": -0.918, "structure_is_from": "the Materials Project"}], "energy_above_that_mixture_meV_per_atom": 20}, "notes_on_the_results": {"notes": ["Through its 6 P, V shares faces with 2 V, edges with 2 V and 4 Mn, and corners with 4 V (V–P–V 128°) and 8 Mn. Through its 6 P, Mn shares faces with 2 Mn, edges with 4 V and 2 Mn, and corners with 8 V and 4 Mn (Mn–P–Mn 130°).", "The magnetic order is undecided, since the lowest states are too close to rank with confidence.", "In its magnetic order, a distortion shifts atoms by up to 0.02 Å, which is averaged out in the structure that is given."]}, "run_times": {"relaxation_and_ground_state": ["r²SCAN single point, 2 runs (8 atoms, spin-polarised): 31 s (90 k-points) and 1.9 min (384 k-points, light settings) on 4 vCPUs (AMD EPYC).", "r²SCAN relaxation, 3 runs (spin-polarised): from 24 s (8 atoms, 400 k-points, 8 steps) to 63 s (16 atoms, 180 k-points, 8 steps) on 16 vCPUs (AMD EPYC), summing to 2.0 min.", "r²SCAN single point, 6 runs (8 atoms, light settings): from 10 s (384 k-points) to 24 s (450 k-points, spin-polarised) on 4 vCPUs (AMD EPYC), summing to 1.9 min.", "r²SCAN single point, 18 runs (spin-polarised): from 9 s (8 atoms, 450 k-points, light settings) to 27 s (16 atoms, 396 k-points) on 16 vCPUs, summing to 4.6 min.", "r²SCAN single point with band energies (16 atoms, 396 k-points, bands at 256 k-points, spin-polarised): 56 s on 16 vCPUs (AMD EPYC).", "Together these used 2.3 vCPU-hours."]}}